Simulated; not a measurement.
{"formula": "Ba3Fe2HfO8", "space_group": "P-3m1", "property": "effective masses", "method": {"name": "r²SCAN+U without spin–orbit coupling or phonons, as the bare bands' conductivity masses, averaged over each edge's carriers at 300 K", "program": "The DFT code and BoltzTraP2 26.3.1"}, "notes": ["A carrier's mass is the harmonic mean over directions.", "The distance to the next band is the least at one k-point, among the states within 0.1 eV of the edge.", "The moments are held in their order, which a real crystal may have lost at 300 K. Another order, even of nearly the same energy, can halve or double a heavy mass.", "These masses can depend strongly on the U, and with the same U two codes differed by a quarter in one of our tests. Real carriers in such a crystal may hop as small polarons, which are left out.", "The remaining notes are on the crystal's structure and ground state.", "In our tests on oxides, the gap in r²SCAN with a U missed measured ones by 0.5 eV on average, and was about as often too wide as too narrow.", "r²SCAN+U can choose the wrong magnetic order, or give one to a crystal that really has none."], "caution": "Some of these results are doubtful; see the notes after them.", "values": {"electron_mass_mₑ": 7.3, "electron_masses_by_direction_mₑ": {"in the ab plane": 5.3, "along c": 32}, "electron_density_of_states_mass_mₑ": 9.7, "effective_density_of_conduction_states_at_300_K_per_cm3": 7.5e+20, "conduction_bottom_at": "Γ", "distance_to_the_next_conduction_band_of_its_spin_eV": 0.0, "hole_mass_mₑ": 6.4, "hole_masses_by_direction_mₑ": {"in the ab plane": 30, "along c": 2.5}, "hole_density_of_states_mass_mₑ": 12, "effective_density_of_valence_states_at_300_K_per_cm3": 1e+21, "valence_top_at": "K", "distance_to_the_next_valence_band_of_its_spin_eV": 0.0}, "structure": {"cell": {"a": 5.867, "c": 7.476}, "sites": [["Ba", "1a", 0, 0, 0], ["Ba", "2d", "1/3", "2/3", 0.3405], ["Fe", "2d", "1/3", "2/3", 0.7778], ["Hf", "1b", 0, 0, 0.5], ["O", "2d", "1/3", "2/3", 0.0169], ["O", "6i", 0.1636, 0.8364, 0.6676]], "relaxed_in": "r²SCAN+U (U = 2.5 eV on Fe)", "starting_structure": "a calculated one from the Alexandria database"}, "ground_state": {"method": "r²SCAN+U", "program": "dft", "energy_above_hull_meV_per_atom": 65, "magnetic_order": "antiferromagnetic"}, "notes_on_the_results": {"notes": ["Two bands of one spin meet at the conduction bottom, to within 5 meV."], "on_the_method": {"known_error": "We have no test on magnets or on bands as narrow as its electrons' and holes', whose masses depend strongly on the functional and the U, and whose real carriers often hop as small polarons."}}, "run_times": {"this_property": ["r²SCAN+U single point with band energies, 5 runs (14 atoms, 240 k-points, spin-polarised): from 18 s (bands at 38 k-points) to 89 s (bands at 320 k-points) on 16 vCPUs (AMD EPYC), summing to 4.5 min.", "BoltzTraP2, band interpolation and Boltzmann transport (14 atoms, 12 bands, 258 irreducible k-points): 9 s on 4 vCPUs (Intel Xeon).", "Together these used 73 vCPU-minutes."]}}